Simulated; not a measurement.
{"formula": "YRh2", "space_group": "P6_3/mmc", "property": "orbital make-up of the electronic states", "method": {"name": "r²SCAN, with Löwdin's projections of the states", "program": "our DFT code", "known_error": "In our tests on 61 crystals, our DFT code and VASP agreed within 0.05 eV on a centre and 1 point on a share nine times in ten, but another choice of orbitals often changes a share by 10 to 60% of itself, and typically moves a centre by 0.1 eV, or by 0.3 for an early metal's d and 0.7 for a metal's p."}, "notes": ["Our DFT code projects the states on free atoms' orbitals, made orthogonal by Löwdin's method, and our own script averages over energy, so counts and shares are approximate.", "A shell's centre is the mean energy of the middle 80% of its filled states, over all its element's atoms, and its marks are the means around their 10% and 90% points. Its count includes its share of the bonds, so a formally empty shell has one too.", "Energies are from the Fermi level, and states are counted down to −12 eV, or −17 for Y 4d. A shell may have gaps between its marks, so its centre is a mean and needn't be a level. Weight in a distant band can pull a mark far out, and the centre too.", "Densities of states are of both spins, and are converged to about 5%, except beside narrow peaks and in dips. Those at the Fermi level are averaged over about 0.1 eV, so beside a steep edge they take in its tail.", "The rest of the states lies in shells that aren't named, such as most elements' outer s, or in no orbital, as between the atoms. Most metals' empty p shells aren't projected on, so their neighbours' counts and shares take in part of that weight.", "The d shell of Y is wide enough to take in part of the neighbours' states, so its weight in the filled states and at the Fermi level can be too high."], "values": {"filled_shells": {"Y 4d": {"electrons_per_atom": 2.0, "centre_eV": -2.61, "lower_mark_eV": -4.5, "upper_mark_eV": -0.6}, "Rh 4d": {"electrons_per_atom": 8.3, "centre_eV": -2.76, "lower_mark_eV": -4.5, "upper_mark_eV": -0.8}}, "states_at_the_fermi_level_per_eV_per_atom": 0.6, "mean_states_per_eV_per_atom_in_ranges_from_the_fermi_level": {"−1.5 to 0 eV": 1.06, "−0.3 to 0 eV": 0.47, "0 to 0.3 eV": 0.93, "0 to 1.5 eV": 0.72}, "shares_at_the_fermi_level_percent": {"Rh 4d": 78, "Y 4d": 14, "the rest": 8}, "states_at_the_fermi_level_per_eV_per_atom_of_its_element": {"Y 4d": 0.25, "Rh 4d": 0.7}}, "structure": {"cell": {"a": 5.299, "c": 8.684}, "sites": [["Y", "4f", "1/3", "2/3", 0.0669], ["Rh", "2a", 0, 0, 0], ["Rh", "6h", 0.8315, 0.663, 0.25]], "relaxed_in": "r²SCAN", "starting_structure": "a calculated one from the Alexandria database"}, "ground_state": {"method": "r²SCAN", "program": "our DFT code", "energy_above_hull_meV_per_atom": 35, "magnetic_order": "none"}, "notes_on_the_results": {"notes": ["Within 1.5 eV of the Fermi level the density of states, per eV and atom and averaged over about 0.1 eV, is highest (1.56) at −1.35 eV. Within 1.5 eV of the Fermi level it is lowest (0.41) at −0.10 eV.", "The remaining notes are on the crystal's structure and ground state.", "The crystal lies 35 meV per atom above another structure of this formula, a measured one (COD 1537870) in space group Fd-3m."]}, "run_times": {"this_property": ["Our DFT code, r²SCAN single point with density of states (12 atoms, 256 k-points, 1,568-point k-mesh for the density of states): 19 s on 16 vCPUs (Intel Xeon)."]}}